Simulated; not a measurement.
{"formula": "ScTaCoRu", "space_group": "P4mm", "property": "plasma frequency and Fermi velocity", "method": {"name": "r²SCAN", "program": "The DFT code and BoltzTraP2 26.3.1", "known_error": "In our tests on 28 metals, its plasma frequencies missed the measured ones by 13% in the median and were mostly too high, most of all in the magnets Fe and FeSn, at 1.7 and 2.6 times the measured."}, "notes": ["BoltzTraP2 interpolated the bands from 288 irreducible k-points. The sums over the Fermi surface are at 300 K, without spin–orbit coupling. The plasma frequency is Drude's, unscreened. All electrons are taken to have one mean free path λ, which isn't calculated. Correlations that make electrons heavier are left out.", "These are the figures of the magnetic order that is given, and can change much with that order.", "The remaining notes are on the crystal's structure and ground state.", "r²SCAN puts the magnetic metals Cr, Fe and Co too low in energy beside many of their compounds, so one that has been made can seem unstable, most of all where that element is among its competing phases.", "r²SCAN can give a metal moments that are too large, or that the real one lacks, and can choose the wrong order."], "values": {"plasma_frequency_eV": 3.69, "rms_fermi_velocity_1e5_m_per_s": 4.01, "resistivity_times_mean_free_path_1e-16_ohm_m2": 15.8, "lowest_plasma_frequency_eV": 3.48, "highest_plasma_frequency_eV": 3.79, "resistivity_times_mean_free_path_along_best_axis_1e-16_ohm_m2": 15.5, "resistivity_times_mean_free_path_along_worst_axis_1e-16_ohm_m2": 16.3, "spin_polarisation_of_current_percent": 51}, "structure": {"cell": {"a": 3.133, "c": 6.37}, "sites": [["Sc", "1a", 0, 0, 0], ["Ta", "1a", 0, 0, 0.4914], ["Co", "1b", 0.5, 0.5, 0.2635], ["Ru", "1b", 0.5, 0.5, 0.7279]], "relaxed_in": "r²SCAN", "starting_structure": "a calculated one from the Alexandria database"}, "ground_state": {"method": "r²SCAN", "program": "dft", "energy_above_hull_meV_per_atom": 21, "magnetic_order": "ferromagnetic"}, "notes_on_the_results": {"notes": ["The plasma frequency is 3.79 eV in the ab plane and 3.48 along c, with a root mean square of 3.69.", "The resistivity times λ is 15.5 × 10⁻¹⁶ Ω m² in the ab plane and 16.3 along c, with a harmonic mean of 15.8.", "The mean plasma frequency is 3.21 eV for the majority spin and 1.83 eV for the minority spin, which add in squares. In these sums the two spins have 0.45 and 0.06 states per eV and atom, with root-mean-square velocities of 3.71 and 5.74 × 10⁵ m/s. With one relaxation time, the current's spin polarisation is 51%, in favour of the majority spin."]}, "run_times": {"this_property": ["r²SCAN single point with band energies, 3 runs (4 atoms, 3,456 k-points, spin-polarised): from 18 s (bands at 288 k-points) to 34 s (bands at 320 k-points) on 16 vCPUs (AMD EPYC), summing to 71 s.", "BoltzTraP2, band interpolation and Boltzmann transport, 2 runs (4 atoms, 6 bands): 12 s (126 irreducible k-points) and 13 s (288 irreducible k-points) on 4 vCPUs (AMD EPYC).", "Together these used 21 vCPU-minutes."]}}